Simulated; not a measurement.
{"formula": "Na2FeRhO4", "space_group": "P2/m", "property": "magnetocrystalline anisotropy and orbital moments", "method": {"name": "r²SCAN with spin–orbit coupling, in the projected form, by second variation", "program": "dft", "known_error": "On insulators with first-row d³ or high-spin d⁵ ions in our tests, it missed the measured anisotropy by up to 0.35 meV per magnetic atom. On eight of those in the DFT code, second variation missed by up to 0.13 meV, which was half of that crystal's measured value, and gave the wrong sign for one with a tiny anisotropy. r²SCAN has no unique form for spins that can tilt. On 60 random magnets with small cells, in the DFT code but with older PAW data and coarser k-meshes, the spin–orbit part in its multicollinear form, which we trust less, differed from the projected form's by a median of 21%, and had the other sign for 6. In the projected form, second variation came within 10% of self-consistent runs for 56 of the 58 of those that had both."}, "notes": ["The anisotropy is for 0 K, and includes the dipolar energy. We haven't tested the orbital moments against measurements.", "An element's sites are numbered as they come in the structure.", "The remaining notes are on the crystal's structure and ground state.", "In our tests on oxides, the gap in r²SCAN with a U missed measured ones by 0.5 eV on average, and was about as often too wide as too narrow.", "r²SCAN+U can choose the wrong magnetic order, or give one to a crystal that really has none."], "caution": "Some of these results are doubtful; see the notes after them.", "structure": {"cell": {"a": 5.263, "b": 3.068, "c": 5.566, "beta": 108.58}, "sites": [["Na", "1a", 0, 0, 0], ["Na", "1e", 0.5, 0.5, 0], ["Fe", "1f", 0, 0.5, 0.5], ["Rh", "1g", 0.5, 0, 0.5], ["O", "2m", 0.2312, 0, 0.7057], ["O", "2n", 0.2634, 0.5, 0.2973]], "relaxed_in": "r²SCAN+U (U = 2.5 eV on Fe)", "starting_structure": "a calculated one from the Alexandria database"}, "values": {"anisotropy_constant_MJ_per_m3": 0.32, "anisotropy_energy_meV_per_magnetic_atom": 0.17, "easy_axis": "[1 0 −0.16]", "hard_axis": "[0.49 0 1]", "direction_is_clear_of_the_known_error": false, "orbital_moments_μB": {"spins along [1 0 −0.16]": {"Fe": 0.026, "Rh": -0.004, "O1": 0.003}, "spins along b": {"Fe": 0.02, "Rh": -0.001, "O1": 0.002}}}, "ground_state": {"method": "r²SCAN+U", "program": "dft", "energy_above_hull_meV_per_atom": 0, "magnetic_order": "antiferromagnetic"}, "notes_on_the_results": {"notes": ["In the calculated order, spins are parallel out to 5.26 Å, and opposed in all of the Fe–Fe pairs at 5.57 Å and in none at 6.09 Å. The real crystal's pattern can be another.", "Spin–orbit coupling is added to the collinear state by second variation. In r²SCAN the spin moments within atomic spheres are Fe ±3.93, Rh ±0.05, O1 ±0.23, O2 ±0.12 μB. This calculation leaves out the U, so its moments and gap differ from the ground state's. Without spin–orbit coupling, and on a rough k-mesh, the gap is about 0.8 eV.", "The easiest direction comes out as [1 0 −0.16]. Spins along b cost 0.169 meV per magnetic atom more, and along [0.49 0 1], the hardest, 0.562. The barrier between the first two is K = 0.319 MJ/m³, to within about 0.001 from the k-points and their smearing. In our tests on insulators semilocal functionals have missed by as much as this K, so which direction is easiest is in some doubt.", "In meV per magnetic atom, the energy along b less that along [1 0 −0.16] is made of +0.264 from spin–orbit coupling in second variation and −0.095 from the dipolar fields between the atoms (without a sample's shape). Half the change in each element's spin–orbit energy is Na +0.000, Fe +0.153, Rh +0.115, O +0.010. That splits what two elements cause together equally between them, and would add up to the first part if second order were exact.", "Orbital moments are means over a site's atoms, projected on orthogonalised (Löwdin) atomic orbitals, in second variation, and positive where parallel to the atom's spin.", "The dipolar part is summed over the spin density of the run without spin–orbit coupling. It leaves out each atom's field on itself, taking an atom to be all the points that lie nearest to it. With touching spheres as the atoms, it would be −0.094 meV per magnetic atom, in place of −0.095.", "In its projected form, r²SCAN sees the spin density only along the direction that is being tested, so a tilt of the spins away from that direction has no exchange field.", "The finest k-mesh has 1,080 points, with a smearing of 0.05 eV. The directions are compared by their free energies at that smearing. The PAW data and the cutoff, of 594 eV, are the defaults of the DFT code."]}, "run_times": {"this_property": ["r²SCAN single point, 2 runs (16 atoms, spin-polarised): 22 s (70 k-points) and 28 s (135 k-points) on 4 vCPUs (Intel Xeon).", "NumPy and SciPy, dipolar sum over the spin density: 9 s on 4 vCPUs (Intel Xeon).", "r²SCAN single point with force-theorem magnetic anisotropy, continued from the converged state (16 atoms, 135 k-points, 1,080-point k-mesh for the non-self-consistent bands, spin-polarised): 7.9 min on 4 vCPUs (Intel Xeon).", "Together these used 36 vCPU-minutes."]}}